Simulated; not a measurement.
{"formula": "Ba3P4", "space_group": "Fdd2", "property": "core-level shift in X-ray photoemission", "of": {"line": "Ba 3d", "reference": "barium, in space group 229"}, "method": {"name": "r²SCAN without spin–orbit coupling, with a core electron taken out of one atom in a supercell of 42 atoms, and the valence electrons relaxed (ΔSCF). Our own script subtracts the reference crystal's result", "program": "VASP 6.6.1, with our DFT code and pydefect 0.10.1 for a charged supercell's images", "known_error": "In our tests on 31 lines of mostly covalent crystals with a gap and no oxygen or halogen, it missed the measured shifts by 0.3 eV on average, usually too high, and by about 0.9 in diamond, AlN and ZnS, while in ionic oxides most shifts were about 1 eV too high."}, "notes": ["The hole leaves the supercell charged. The screening part includes a correction of +0.23 eV for its periodic images, with the electrons' permittivity of 7.4 to 9.6 that our DFT code gives in r²SCAN.", "Counted from the valence band's top, as the known error's measurements of such crystals are too, a shift tells as much of that top as of the atom's charge. Counted from the Fermi level, as most spectra are, the line would lie higher by up to that top's real distance from the conduction band. The top is r²SCAN's, whose error differs between kinds of state, so a small shift between two crystals with unlike tops may be the functional's.", "The sites of Ba are numbered as the structure lists them, and a value without a site is the mean over its atoms.", "A positive shift is a higher binding energy than the reference's. The initial-state part is from the level's depth in the ground state, and the screening part is positive where the hole is screened less well than in the reference. Satellites, vibrations and surfaces are left out.", "The level's depth is from the crystal's own cell, and the screening part from two runs of the supercell with the same settings, with the hole and without. There the hole's atom is a species of its own, and the others may have softer PAW files.", "The reference was calculated at its measured structure."], "caution": "The crystal's structure or ground state is in some doubt; see the notes after the results.", "values": {"binding_energy_from_the_valence_band_top_eV": 779.74, "binding_energy_shift_eV": -0.76, "initial_state_part_eV": -1.63, "screening_part_eV": 0.87, "binding_energy_from_the_valence_band_top_by_site_eV": {"Ba1": 779.79, "Ba2": 779.72}, "binding_energy_shift_by_site_eV": {"Ba1": -0.71, "Ba2": -0.78}, "initial_state_part_by_site_eV": {"Ba1": -1.59, "Ba2": -1.65}, "screening_part_by_site_eV": {"Ba1": 0.89, "Ba2": 0.87}, "counted_from": "the valence band's top", "reference_counted_from": "the Fermi level"}, "structure": {"cell": {"a": 14.838, "b": 18.179, "c": 6.19}, "sites": [["Ba", "8a", 0, 0, 0], ["Ba", "16b", 0.0055, 0.1692, 0.4922], ["P", "16b", 0.0778, 0.4968, 0.0068], ["P", "16b", 0.097, 0.1729, 0.98]], "relaxed_in": "r²SCAN+rVV10", "starting_structure": "a measured one from the Crystallography Open Database"}, "ground_state": {"method": "r²SCAN+rVV10", "program": "our DFT code", "energy_above_hull_meV_per_atom": 0, "magnetic_order": "none"}, "notes_on_the_results": {"notes": ["The remaining notes are on the crystal's structure and ground state.", "At its size, the gap in r²SCAN+rVV10 is typically 20 to 40% too narrow, by our tests, and can be under half the real one."]}, "run_times": {"this_property": ["Our DFT code, r²SCAN DFPT permittivity and Born charges with their ground state (14 atoms, 81 k-points, further k-points of its own for the field's response): 29 s on 16 vCPUs (AMD EPYC).", "pydefect, image-charge correction: 1 s on 4 vCPUs (Intel Xeon).", "Its runs, timed or not, include those on its reference."]}}